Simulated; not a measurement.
{"formula": "U3Cu3Sb4", "space_group": "I-43d", "property": "Bader charges", "method": {"name": "r²SCAN, with Bader's analysis of the density", "program": "our DFT code", "known_error": "In our tests on over 100 crystals, our DFT code's and VASP's mean charges of an element differed by 0.01 e in the median, and by about 0.3 e at most, in perchlorates, where our DFT code's match a calculation with all the electrons."}, "notes": ["A Bader charge is not an oxidation state: in a salt it's usually smaller, and in an alloy it also counts how the atoms share the space.", "Our own script averages the atoms' charges, and gives any maximum of the density on a bond between two like atoms of a non-metal or metalloid to those atoms.", "Electrons between the atoms, as in an electride, count as an atom's unless the density has a maximum there.", "The values leave out spin–orbit coupling.", "The remaining notes are on the crystal's structure and ground state.", "A partly filled 5f shell has several states in r²SCAN, and a calculation can end in one that is up to 0.1 eV per atom above the lowest, with another gap and another ranking of the magnetic orders. In our tests, r²SCAN's volumes for metals with moments on uranium ran from 4% too small to 7% too large.", "DFT can miss strong correlation in the 5f bands of uranium, so the real states at the Fermi level may be quite different.", "r²SCAN can give a metal moments that are too large, or that the real one lacks, and can choose the wrong order."], "caution": "The crystal's structure or ground state is in some doubt; see the notes after the results.", "values": {"mean_charges_e": {"U": 1.48, "Cu": -0.41, "Sb": -0.81}, "mean_basin_volumes_Å3": {"U": 22.5, "Cu": 15.3, "Sb": 28.7}}, "structure": {"cell": {"a": 9.698}, "sites": [["U", "12a", 0.375, 0, 0.25], ["Cu", "12b", 0.875, 0, 0.25], ["Sb", "16c", 0.0806, 0.0806, 0.0806]], "relaxed_in": "r²SCAN", "starting_structure": "a calculated one from the Materials Project"}, "ground_state": {"method": "r²SCAN", "program": "our DFT code", "energy_above_hull_meV_per_atom": 0, "magnetic_order": "antiferromagnetic", "kind_of_order_is_decided_in_this_method": false}, "notes_on_the_results": {"notes": ["The remaining notes are on the crystal's structure and ground state.", "The ground state's moments on uranium are the spins alone, without the orbital moments that spin–orbit coupling brings. The real moments on uranium, and their order, may be quite different, and in many such metals they vanish.", "The magnetic order is undecided, since the lowest states are too close to rank with confidence.", "In its magnetic order, a distortion shifts atoms by up to 0.05 Å, which is averaged out in the structure that is given.", "The ground state's bands, in r²SCAN, touch or overlap only slightly, and that functional can close a real gap.", "Spin–orbit coupling takes the ground state's density of states at the Fermi level from 0.05 to 0.12 per eV per atom."]}, "run_times": {"this_property": ["Our DFT code, r²SCAN single point with Bader charges (40 atoms, 108 k-points, spin-polarised): 50 min on 32 vCPUs (AMD EPYC)."]}}